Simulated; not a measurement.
{"formula": "Sr4CoNbO8", "space_group": "Cmmm", "property": "effective masses", "method": {"name": "r²SCAN+U without spin–orbit coupling or phonons, as the bare bands' conductivity masses, averaged over each edge's carriers at 300 K", "program": "The DFT code and BoltzTraP2 26.3.1", "known_error": "We have no test on the edges of a gap that may lie between d levels, whose masses depend strongly on the functional and the U."}, "notes": ["A carrier's mass is the harmonic mean over directions.", "The distance to the next band is the least at one k-point, among the states within 0.1 eV of the edge.", "Values are capped at 50 mₑ. A heavier mass is only rough, and the interpolation's noise can make it far too light.", "Coordinates of k are in the reciprocal axes of the conventional cell.", "The remaining notes are on the crystal's structure and ground state.", "In a compound of low-spin Fe, Co or Ni without moments, the gap in r²SCAN+U can be too wide as well as too narrow."], "values": {"electron_mass_mₑ": 0.63, "electron_masses_by_direction_mₑ": {"along a": 0.42, "along c": 0.42, "along b": "over 50"}, "electron_density_of_states_mass_mₑ": 1.9, "effective_density_of_conduction_states_at_300_K_per_cm3": 6.7e+19, "conduction_bottom_at": "zone-boundary point k = (0, 1, 0)", "distance_to_the_next_conduction_band_eV": 0.47, "hole_mass_mₑ": 1.9, "hole_masses_by_direction_mₑ": {"along a": 0.99, "along b": 1.9, "along c": 21}, "hole_density_of_states_mass_mₑ": 3.2, "effective_density_of_valence_states_at_300_K_per_cm3": 1.4e+20, "valence_top_at": "zone-boundary point k = (0, 1, 0)", "distance_to_the_next_valence_band_eV": 0.03}, "structure": {"cell": {"a": 5.456, "b": 12.669, "c": 5.439}, "sites": [["Sr", "4i", 0, 0.3515, 0], ["Sr", "4j", 0, 0.1442, 0.5], ["Co", "2a", 0, 0, 0], ["Nb", "2c", 0.5, 0, 0.5], ["O", "4i", 0, 0.1575, 0], ["O", "4j", 0, 0.3399, 0.5], ["O", "8o", 0.2467, 0, 0.2468]], "relaxed_in": "r²SCAN+U (U = 2.3 eV on Co)", "starting_structure": "a calculated one from the Materials Project"}, "ground_state": {"method": "r²SCAN+U", "program": "dft", "energy_above_hull_meV_per_atom": 0, "magnetic_order": "none"}, "notes_on_the_results": {"notes": ["Electrons, whose edge lies at the zone-boundary point k = (0, 1, 0): 0.42 mₑ along a, 0.42 along c and 9900 along b, with a harmonic mean of 0.63. Their density-of-states mass, with all bands and valleys, is 1.92 mₑ. At the edge's own wavevector, the next band lies 0.74 eV higher. Among the states within 0.1 eV of the edge, that vertical distance falls to about 0.47 eV."]}, "run_times": {"this_property": ["r²SCAN+U single point with band energies, 6 runs (14 atoms, 200 k-points): from 10 s (bands at 62 k-points) to 43 s (bands at 320 k-points) on 16 vCPUs (AMD EPYC), summing to 1.8 min.", "r²SCAN+U single point with band energies (14 atoms, 200 k-points, bands at 1 k-point): 11 s on 4 vCPUs (AMD EPYC).", "BoltzTraP2, band interpolation and Boltzmann transport (14 atoms, 4 bands, 771 irreducible k-points): 30 s on 4 vCPUs (AMD EPYC).", "Together these used 32 vCPU-minutes."]}}